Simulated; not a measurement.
{"material": "amorphous SiO₂/largely crystalline HfO₂ with an oxide layer of 75% Nb and 25% Be", "family": "dipole layers between amorphous silica and largely crystalline hafnia", "design": {"dopant": "Nb", "codopant": "Be", "share": 25}, "added_cations_1e14_per_cm2": {"Be": 1.81, "Nb": 5.44}, "method": "Learned potentials made this structure. NEP89 quenched the two films, and PET-MAD relaxed them, and then, with every mass set to 25 u, melted the middle of the stack at 5000 K, held it at 3200 K for 4.5 ps, cooled it to 1400 K in 9 ps and then to 100 K, and relaxed it. r²SCAN at 500 eV (PAW, Γ point, dipole correction) then relaxed it for up to 12 steps, towards 0.12 eV/Å. Atoms tagged 0 stayed where the potentials put them, and those tagged 2 moved as one body. The undoped stacks' and crystalline oxides' values were calculated beforehand in the DFT code, with the same PAW files. A threshold shift is the vacuum step of a blank, which is the same stack with a layer of HfO₂, less this stack's.", "check_against_measurements": "This method missed its check: for six elements, differences between mean shifts were 0.32 V off, where 0.25 was allowed and predicting no change gives 0.44. That supports a large change's direction, and not its size. The other quantities are unchecked. No measured shift was compared for Be. No measured shift was compared for Nb.", "limits": "There is no silicon channel, gate metal or fixed charge, and the layer was put at the interface by hand. The potentials have no explicit long-range electrostatics. PET-MAD's energies favour large dipoles more than r²SCAN's do, so it probably exaggerates differences between layers. The slab's free faces can set its gap. The melt's height is fixed by an assumed volume for each oxide, which the added thickness mostly repeats.", "note": "This is one small glass. Its step scatters from glass to glass by 0.6 to 1.2 V, depending on the layer, so only the mean of many is a prediction. A state's shares are as the DFT code divides it among the atoms, and another division would give other shares.", "zero_of_the_shifts": "The blank only adds HfO₂ to HfO₂, which should shift nothing, yet its vacuum step lies 0.26 ± 0.05 V from that of the stack with no layer, for an unknown cause. So the zero of these shifts is unsure by about that much, and those from the blank were mostly more negative than the measured ones. This layer's mean shift is negative from the blank and positive from the stack with no layer, so the calculation doesn't show which way it moves a threshold.", "threshold_shift_of_all_cells_V": {"mean": -0.161, "standard_error": 0.064, "cells": 128, "mean_from_the_stack_with_no_layer": 0.104}, "r2SCAN": {"vacuum_step_hafnia_less_silica_eV": -1.987, "slab_gap_eV": 2.752, "highest_filled_state_shares": {"O": 0.94, "Si": 0.04, "Hf": 0.0, "Nb": 0.0, "Be": 0.02}, "lowest_empty_state_shares": {"O": 0.33, "Si": 0.0, "Hf": 0.06, "Nb": 0.61, "Be": 0.0}, "threshold_shift_V": 0.971, "largest_force_left_eV_per_angstrom": 0.119, "dopants": {"Be": {"effective_coordination_number": 2.98, "oxygen_bond_angstrom": 1.581, "share_of_its_oxygens_on_Si": 0.57, "share_of_its_oxygens_on_Hf": 0.43}, "Nb": {"effective_coordination_number": 4.84, "oxygen_bond_angstrom": 1.93, "share_of_its_oxygens_on_Si": 0.23, "share_of_its_oxygens_on_Hf": 0.65}}, "Si_O_Si_bridges": 43, "oxygens_on_one_Si": 10, "O_O_bonds": 0}, "structure_from_the_learned_potentials": {"cell_angstrom": [10.5, 10.5, 29.0], "elements": "O Si O O O Si Si Si Si O O Si O O O O Si O O O O O O Si O Si O O O O O Si O O O O Si O O Si O O Si O Si Si O O O Si Si Si Si O Si Si O Si O O O Si Si O O O O O O O O O O Hf O O O Hf Hf Hf O O O Hf O O O O Hf Hf Hf Hf O Hf Hf O O O O O Hf Hf O O O Hf Hf Hf O O O O O O O Hf O O O O O O O Hf O O Hf Hf Hf O O Hf O O O O Hf O O O O O O Hf O O O Nb O O O O Nb O O Nb Nb Be O Nb O Nb O O O Be O O O", "tags": "1001110111111100000110001101011101111010101110000101000111010000011100012222111221212111111121221122212122212222111211122112121221112211221122121111111111111111111111111", "positions_angstrom": [[1.465, 10.218, 11.776], [4.524, 10.298, 5.684], [1.972, 4.996, 6.23], [3.375, 10.377, 9.837], [1.594, 4.41, 10.206], [3.282, 1.808, 13.663], [3.104, 3.962, 6.8], [8.067, 6.319, 10.884], [6.095, 8.576, 10.662], [0.681, 8.354, 10.32], [7.987, 6.38, 12.534], [0.434, 8.986, 11.786], [3.686, 0.848, 12.404], [7.459, 2.44, 9.628], [4.598, 0.019, 7.322], [3.506, 0.895, 5.02], [0.924, 6.164, 6.695], [7.426, 4.479, 6.077], [9.435, 8.549, 8.394], [10.189, 2.507, 9.743], [7.287, 7.582, 10.274], [1.912, 10.171, 6.625], [0.801, 6.593, 8.264], [9.848, 1.529, 6.028], [0.544, 8.097, 13.113], [7.242, 5.298, 13.527], [3.828, 8.836, 5.459], [4.04, 1.465, 15.07], [4.62, 3.964, 6.133], [7.266, 6.028, 14.985], [2.854, 6.689, 10.202], [10.351, 7.473, 9.257], [3.237, 8.404, 7.978], [6.794, 9.844, 11.437], [5.717, 4.934, 13.193], [2.13, 1.985, 10.66], [2.684, 0.563, 11.134], [7.57, 10.186, 7.277], [8.59, 1.497, 11.738], [2.565, 8.672, 6.504], [1.468, 1.494, 16.942], [9.697, 3.078, 6.434], [4.14, 4.802, 13.624], [5.002, 7.72, 11.518], [3.984, 6.453, 11.373], [2.15, 1.126, 5.903], [9.974, 0.565, 7.341], [9.91, 5.659, 6.311], [6.497, 2.114, 6.664], [2.978, 5.085, 9.74], [7.138, 0.727, 6.093], [8.292, 10.466, 11.287], [8.919, 4.444, 6.782], [8.658, 4.427, 8.401], [4.135, 9.626, 8.606], [7.354, 3.959, 9.256], [5.481, 9.052, 9.265], [0.888, 3.021, 10.615], [6.092, 4.233, 8.279], [9.338, 9.419, 11.928], [2.488, 2.455, 6.799], [8.942, 10.105, 8.159], [6.124, 3.7, 6.736], [1.508, 7.546, 6.021], [8.492, 1.073, 5.248], [7.342, 4.929, 10.563], [8.711, 0.177, 9.683], [9.519, 6.449, 10.212], [3.309, 4.565, 8.265], [6.03, 0.002, 5.148], [0.724, 1.404, 5.171], [4.343, 4.967, 10.691], [3.729, 2.643, 22.162], [5.479, 3.76, 22.443], [0.232, 5.17, 21.961], [5.472, 5.131, 23.912], [5.087, 6.467, 19.822], [7.288, 0.148, 19.805], [6.986, 5.443, 19.931], [7.232, 1.177, 23.552], [7.23, 10.42, 21.971], [9.17, 1.181, 19.625], [1.978, 10.381, 23.924], [2.102, 3.043, 18.442], [7.226, 7.894, 22.153], [1.912, 1.303, 19.76], [2.219, 9.112, 20.372], [5.804, 10.457, 16.3], [9.683, 7.959, 14.564], [3.95, 0.645, 19.972], [10.445, 4.92, 19.857], [3.284, 5.683, 16.894], [3.717, 5.171, 21.961], [8.537, 2.798, 18.238], [8.982, 3.759, 22.446], [8.976, 5.134, 23.913], [5.278, 6.135, 16.984], [5.519, 4.099, 20.428], [8.984, 10.381, 23.923], [5.479, 10.382, 23.926], [5.476, 9.012, 22.453], [3.886, 8.11, 19.633], [3.726, 10.419, 21.969], [7.124, 1.331, 18.105], [0.231, 2.644, 22.164], [3.722, 6.422, 23.547], [1.98, 3.761, 22.449], [0.329, 0.046, 19.891], [0.231, 10.422, 21.965], [0.225, 7.896, 22.156], [5.483, 2.324, 23.972], [1.972, 7.574, 23.976], [1.711, 3.977, 20.288], [3.516, 4.613, 18.625], [5.716, 1.307, 20.249], [3.73, 1.174, 23.552], [2.86, 7.493, 18.002], [5.472, 9.216, 20.348], [9.952, 6.011, 14.595], [1.982, 2.324, 23.98], [5.477, 7.572, 23.974], [8.725, 4.373, 16.743], [9.137, 1.258, 16.651], [7.224, 6.424, 23.542], [8.668, 3.89, 20.144], [7.222, 5.17, 21.957], [0.039, 5.112, 16.229], [8.977, 9.012, 22.449], [0.231, 1.173, 23.553], [9.464, 1.007, 14.075], [0.202, 6.145, 18.31], [9.304, 7.77, 18.696], [7.233, 2.645, 22.159], [8.972, 7.574, 23.973], [9.084, 9.183, 20.301], [1.827, 4.248, 16.757], [1.975, 9.012, 22.45], [3.725, 7.895, 22.162], [8.927, 6.432, 20.165], [3.855, 1.822, 18.065], [1.976, 5.132, 23.923], [8.98, 2.324, 23.979], [0.456, 9.15, 18.379], [0.225, 6.426, 23.546], [3.95, 4.974, 15.183], [2.853, 9.558, 16.204], [9.908, 7.66, 16.589], [6.994, 5.577, 16.832], [7.876, 9.36, 18.096], [0.026, 3.384, 18.418], [10.404, 3.179, 14.997], [8.012, 3.867, 13.555], [7.704, 10.424, 16.572], [7.573, 6.77, 18.113], [8.13, 9.24, 15.208], [4.028, 0.472, 16.705], [0.456, 1.122, 15.445], [8.815, 1.955, 10.09], [0.43, 9.635, 15.474], [1.43, 8.391, 16.809], [6.862, 4.211, 18.237], [9.479, 2.704, 13.348], [0.279, 3.257, 12.146], [4.059, 9.837, 18.448], [1.739, 1.443, 14.082], [4.353, 5.0, 19.93], [3.432, 6.056, 12.848], [3.553, 3.336, 13.222], [1.704, 6.766, 15.925]]}, "structure_after_r2SCAN": {"cell_angstrom": [10.5, 10.5, 29.0], "elements": "O Si O O O Si Si Si Si O O Si O O O O Si O O O O O O Si O Si O O O O O Si O O O O Si O O Si O O Si O Si Si O O O Si Si Si Si O Si Si O Si O O O Si Si O O O O O O O O O O Hf O O O Hf Hf Hf O O O Hf O O O O Hf Hf Hf Hf O Hf Hf O O O O O Hf Hf O O O Hf Hf Hf O O O O O O O Hf O O O O O O O Hf O O Hf Hf Hf O O Hf O O O O Hf O O O O O O Hf O O O Nb O O O O Nb O O Nb Nb Be O Nb O Nb O O O Be O O O", "tags": "1001110111111100000110001101011101111010101110000101000111010000011100012222111221212111111121221122212122212222111211122112121221112211221122121111111111111111111111111", "positions_angstrom": [[1.468, 10.28, 11.738], [4.524, 10.298, 5.684], [1.972, 4.996, 6.23], [3.339, 10.373, 9.784], [1.627, 4.405, 10.213], [3.583, 1.593, 13.651], [3.104, 3.962, 6.8], [8.147, 6.313, 10.898], [6.12, 8.558, 10.704], [0.764, 8.387, 10.247], [8.222, 6.246, 12.553], [0.508, 8.987, 11.72], [3.84, 0.682, 12.326], [7.51, 2.474, 9.714], [4.598, 0.019, 7.322], [3.506, 0.895, 5.02], [0.924, 6.164, 6.695], [7.426, 4.479, 6.077], [9.435, 8.549, 8.394], [10.266, 2.456, 9.797], [7.351, 7.596, 10.356], [1.912, 10.171, 6.625], [0.801, 6.593, 8.264], [9.848, 1.529, 6.028], [0.712, 8.036, 12.996], [7.529, 5.111, 13.518], [3.828, 8.836, 5.459], [4.379, 1.142, 15.009], [4.62, 3.964, 6.133], [7.6, 5.761, 15.01], [2.911, 6.641, 10.31], [10.38, 7.496, 9.242], [3.237, 8.404, 7.978], [6.833, 9.83, 11.473], [6.014, 4.771, 13.118], [2.287, 2.017, 10.669], [2.746, 0.552, 11.112], [7.57, 10.186, 7.277], [8.707, 1.412, 11.803], [2.565, 8.672, 6.504], [1.889, 1.149, 16.909], [9.697, 3.078, 6.434], [4.469, 4.603, 13.614], [5.077, 7.641, 11.568], [4.088, 6.351, 11.423], [2.15, 1.126, 5.903], [9.974, 0.565, 7.341], [9.91, 5.659, 6.311], [6.497, 2.114, 6.664], [3.024, 5.064, 9.757], [7.138, 0.727, 6.093], [8.347, 10.409, 11.287], [8.919, 4.444, 6.782], [8.658, 4.427, 8.401], [4.135, 9.626, 8.606], [7.357, 3.969, 9.263], [5.46, 9.035, 9.326], [0.995, 2.985, 10.618], [6.092, 4.233, 8.279], [9.403, 9.339, 11.864], [2.488, 2.455, 6.799], [8.942, 10.105, 8.159], [6.124, 3.7, 6.736], [1.508, 7.546, 6.021], [8.492, 1.073, 5.248], [7.356, 4.974, 10.54], [8.709, 0.178, 9.683], [9.584, 6.465, 10.212], [3.309, 4.565, 8.265], [6.03, 0.002, 5.148], [0.724, 1.404, 5.171], [4.414, 4.896, 10.662], [4.229, 2.265, 22.153], [5.979, 3.382, 22.434], [0.732, 4.792, 21.952], [5.972, 4.753, 23.903], [5.57, 6.092, 19.834], [7.748, -0.206, 19.811], [7.471, 5.074, 19.929], [7.732, 0.799, 23.544], [7.73, 10.042, 21.962], [9.638, 0.838, 19.626], [2.478, 10.002, 23.916], [2.563, 2.699, 18.415], [7.727, 7.516, 22.145], [2.37, 0.946, 19.746], [2.766, 8.755, 20.356], [6.229, 10.213, 16.251], [10.06, 7.7, 14.568], [4.4, 0.256, 19.944], [10.927, 4.576, 19.831], [3.711, 5.366, 16.908], [4.218, 4.793, 21.953], [8.994, 2.477, 18.234], [9.483, 3.38, 22.437], [9.476, 4.755, 23.904], [5.707, 5.832, 17.076], [6.014, 3.727, 20.417], [9.485, 10.003, 23.914], [5.98, 10.003, 23.917], [5.977, 8.633, 22.444], [4.401, 7.751, 19.586], [4.226, 10.041, 21.96], [7.577, 1.004, 18.124], [0.732, 2.266, 22.155], [4.223, 6.044, 23.538], [2.48, 3.383, 22.441], [0.785, -0.283, 19.89], [0.731, 10.043, 21.956], [0.726, 7.517, 22.148], [5.983, 1.946, 23.964], [2.472, 7.196, 23.968], [2.186, 3.62, 20.268], [3.996, 4.247, 18.609], [6.159, 0.92, 20.26], [4.231, 0.796, 23.544], [3.301, 7.162, 17.989], [5.979, 8.838, 20.324], [10.349, 5.761, 14.579], [2.482, 1.945, 23.971], [5.977, 7.193, 23.966], [9.176, 4.13, 16.784], [9.57, 0.956, 16.655], [7.724, 6.046, 23.533], [9.135, 3.536, 20.123], [7.722, 4.792, 21.948], [0.478, 4.742, 16.13], [9.478, 8.634, 22.44], [0.732, 0.794, 23.544], [9.817, 0.75, 14.071], [0.704, 5.846, 18.326], [9.767, 7.422, 18.706], [7.734, 2.266, 22.15], [9.473, 7.195, 23.965], [9.56, 8.828, 20.302], [2.279, 3.919, 16.744], [2.475, 8.634, 22.441], [4.225, 7.516, 22.154], [9.415, 6.075, 20.179], [4.284, 1.456, 18.033], [2.476, 4.754, 23.915], [9.481, 1.946, 23.971], [0.934, 8.817, 18.405], [0.725, 6.047, 23.538], [4.411, 4.735, 15.192], [3.269, 9.222, 16.196], [10.353, 7.397, 16.614], [7.41, 5.268, 16.857], [8.305, 9.033, 18.099], [0.486, 3.047, 18.402], [10.734, 2.932, 15.014], [8.299, 3.678, 13.577], [8.108, 10.127, 16.596], [8.027, 6.436, 18.151], [8.527, 8.936, 15.243], [4.433, 0.142, 16.651], [0.816, 0.793, 15.443], [8.868, 1.957, 10.14], [0.864, 9.33, 15.457], [1.852, 8.044, 16.821], [7.294, 3.86, 18.216], [9.738, 2.477, 13.381], [0.463, 3.138, 12.186], [4.585, 9.48, 18.397], [2.042, 1.272, 14.09], [4.856, 4.625, 19.894], [3.678, 5.855, 12.92], [3.876, 3.129, 13.254], [2.118, 6.442, 15.898]]}, "run_times": ["melt and quench of 2 cells with the learned potential PET-MAD, 64 runs (169 atoms): 3,645 to 6,798 s each on 4 vCPUs (AMD EPYC).", "r²SCAN relaxation, 128 runs (169 atoms): 113 to 1,267 s each on 16 vCPUs (AMD EPYC, Intel Xeon).", "HSE06 single point, 4 runs (169 atoms): 490 to 841 s each on 16 vCPUs (AMD EPYC, Intel Xeon)."]}